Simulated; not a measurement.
{"formula": "BaAg2O2", "space_group": "I4_1/amd", "property": "spin–orbit splittings at the band edges", "method": {"name": "r²SCAN with spin–orbit coupling", "program": "dft", "known_error": "In our tests on 11 semiconductors with no atom heavier than tellurium, r²SCAN's split-off energies were typically 5% under the measured ones (in Carrier and Wei, arXiv:cond-mat/0403409), while its gaps are usually too narrow, and its spin splittings have had only one test against measurement (Sakano et al., arXiv:1205.3005)."}, "notes": ["The bands, and so the gap, were made self-consistent with spin–orbit coupling, with no atom moved.", "The crystal has an inversion, which with time reversal keeps every level twofold, so no band's spins are split.", "The remaining notes are on the crystal's structure and ground state.", "r²SCAN puts Cu's and Ag's filled d levels too high, so such a compound's gap is typically 0.8 to 1.5 eV too narrow, and can close."], "values": {"r²SCAN_gap_without_the_coupling_eV": 2.17, "r²SCAN_gap_with_the_coupling_eV": 2.09, "valence_top_at": "Γ", "conduction_bottom_at": "Γ", "valence_split_off_energy_eV": 0.24, "valence_spin_splitting_meV": 0, "valence_spin_splitting_coefficient_α_eV_Å": 0, "conduction_spin_splitting_meV": 0, "conduction_spin_splitting_coefficient_α_eV_Å": 0}, "structure": {"origin_choice": 2, "cell": {"a": 5.856, "c": 10.813}, "sites": [["Ag", "8c", 0, 0, 0], ["Ba", "4b", 0, 0.25, 0.375], ["O", "8e", 0, 0.25, 0.1363]], "relaxed_in": "r²SCAN", "starting_structure": "a calculated one from the Materials Project"}, "ground_state": {"method": "r²SCAN", "program": "dft", "energy_above_hull_meV_per_atom": 17, "magnetic_order": "none"}, "notes_on_the_results": {"notes": ["Without the coupling, the valence edge at Γ has three levels within 107 meV. With it, the second pair of levels there lies 55 meV lower than the first, and the third 282 meV lower. That fits one threefold level which the crystal field has split, with a split-off energy of 236 meV, though the levels' orbitals weren't examined.", "Without the coupling, the conduction edge isn't a threefold level that lies clear of the other bands, so it gets no split-off energy."]}, "run_times": {"this_property": ["r²SCAN+SOC single point with band energies (10 atoms, 75 k-points, with a search for the band edges over many further k-points): 13 s on 16 vCPUs (AMD EPYC)."]}}